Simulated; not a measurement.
{"formula": "UTeO5", "space_group": "Pbcm", "property": "orbital make-up of the electronic states", "method": {"name": "r²SCAN+rVV10, with Löwdin's projections of the states", "program": "our DFT code", "known_error": "In our tests on 61 crystals, our DFT code and VASP agreed within 0.05 eV on a centre and 1 point on a share nine times in ten, but another choice of orbitals often changes a share by 10 to 60% of itself, and typically moves a centre by 0.1 eV, or by 0.3 for an early metal's d and 0.7 for a metal's p."}, "notes": ["Our DFT code projects the states on free atoms' orbitals, made orthogonal by Löwdin's method, and our own script averages over energy, so counts and shares are approximate.", "A shell's centre is the mean energy of the middle 80% of its filled states, over all its element's atoms, and its marks are the means around their 10% and 90% points. Its count includes its share of the bonds, so a formally empty shell has one too.", "What a shell has below the lowest energy that is counted, as in the 2s bands of N, O and F, is left out, so its count can be short.", "Energies are from the valence-band top, and states are counted down to −12 eV, or −17 for Te 5s. A shell may have gaps between its marks, so its centre is a mean and needn't be a level. Weight in a distant band can pull a mark far out, and the centre too.", "In reality the 5f states of U are much changed by spin–orbit coupling and by correlation, which are left out, so their figures are only a rough guide.", "The shares of the highest filled and the lowest empty state are means over any states that are degenerate with them. Those within 0.3 eV can differ, since a flatter band nearby can outweigh that state.", "The rest of the states lies in shells that aren't named, such as most elements' outer s, or in no orbital, as between the atoms. Most metals' empty p shells aren't projected on, so their neighbours' counts and shares take in part of that weight.", "The d shell of U is wide enough to take in part of the neighbours' states, so its weight in the filled states can be too high.", "These states are calculated without spin–orbit coupling, which would split Te 5p.", "The remaining notes are on the crystal's structure and ground state.", "The crystal's relaxation began in space group Pca2_1 with 28 atoms in the primitive cell, and ended within 0.03 Å of the higher symmetry of space group Pbcm.", "Where empty 5f levels set the gap, that in r²SCAN+rVV10 can be far narrower than a hybrid functional's, and we haven't tested it against measurement.", "With spin–orbit coupling a gap in r²SCAN+rVV10 is usually too narrow, so it needn't be nearer the real one than the gap without."], "caution": "The crystal's structure or ground state is in some doubt; see the notes after the results.", "values": {"filled_shells": {"U 6d": {"electrons_per_atom": 1.7, "centre_eV": -3.45, "lower_mark_eV": -5.3, "upper_mark_eV": -1.9}, "U 5f": {"electrons_per_atom": 2.6, "centre_eV": -1.91, "lower_mark_eV": -3.6, "upper_mark_eV": -0.6}, "Te 5s": {"electrons_per_atom": 1.4, "centre_eV": -8.05, "lower_mark_eV": -10.8, "upper_mark_eV": -1.1}, "Te 5p": {"electrons_per_atom": 1.8, "centre_eV": -4.03, "lower_mark_eV": -6.2, "upper_mark_eV": -0.9}, "O 2p": {"electrons_per_atom": 4.6, "centre_eV": -2.53, "lower_mark_eV": -5.2, "upper_mark_eV": -0.8}}, "shares_within_0.3_eV_of_the_valence_band_top_percent": {"O 2p": 69, "U 5f": 11, "Te 5p": 7, "Te 5s": 6, "U 6d": 1, "the rest": 6}, "shares_within_0.3_eV_of_the_conduction_band_bottom_percent": {"U 5f": 96, "O 2p": 2, "Te 5p": 1, "the rest": 1}, "shares_of_the_highest_filled_state_percent": {"O 2p": 63, "U 5f": 23, "Te 5s": 4, "Te 5p": 3, "the rest": 7}, "shares_of_the_lowest_empty_state_percent": {"U 5f": 95, "O 2p": 2, "Te 5p": 2, "the rest": 1}}, "structure": {"cell": {"a": 5.278, "b": 9.28, "c": 7.945}, "sites": [["U", "4a", 0, 0, 0], ["Te", "4d", 0.376, 0.2444, 0.25], ["O", "4c", 0.2453, 0.25, 0], ["O", "4d", 0.0783, 0.1262, 0.25], ["O", "4d", 0.2203, 0.4265, 0.25], ["O", "8e", 0.2823, 0.5983, 0.5533]], "relaxed_in": "r²SCAN+rVV10", "starting_structure": "a calculated one from the Materials Project"}, "ground_state": {"method": "r²SCAN+rVV10", "program": "our DFT code", "energy_above_hull_meV_per_atom": 0, "magnetic_order": "none"}, "notes_on_the_results": {"notes": ["The remaining notes are on the crystal's structure and ground state.", "The crystal's relaxation moved far from the starting structure."]}, "run_times": {"this_property": ["Our DFT code, r²SCAN+rVV10 single point with density of states (28 atoms, 60 k-points, 462-point k-mesh for the density of states): 92 s on 16 vCPUs (AMD EPYC)."]}}